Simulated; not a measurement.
{"formula": "Mg2TiO2(BO3)", "space_group": "Pbam", "property": "magnetic ground state among collinear orders", "method": {"name": "r²SCAN+U (U = 1.4 eV on Ti)", "program": "dft", "known_error": "On oxides and halides with a U in our tests, it told rightly whether a magnet has a net moment or is an antiferromagnet in 158 of 184, missed measured ordered moments by 0.3 μB on average, and gave an order to 10 of 11 that really have none. Its competing phases and elements may have used any of our builds. Put on one zero, their energies agreed within 0.13 meV per atom in nine of ten, but about one magnetic run in fifty ended in another state."}, "notes": ["The moments are spins alone, and a site's is that within a sphere whose radius is about 0.4 of its atom's shortest bond.", "A U can give moments to a compound with one d electron that really has none, as it does the metal SrVO₃, and VO₂, whose ions really pair."], "caution": "Some of these results are doubtful; see the notes after them.", "structure": {"cell": {"a": 9.278, "b": 12.378, "c": 3.057}, "sites": [["Mg", "2a", 0, 0, 0], ["Mg", "2d", 0, 0.5, 0.5], ["Mg", "4g", 0.0058, 0.2816, 0], ["Ti", "4h", 0.2407, 0.1153, 0.5], ["B", "4h", 0.223, 0.8605, 0.5], ["O", "4g", 0.1098, 0.1422, 0], ["O", "4g", 0.1142, 0.5784, 0], ["O", "4h", 0.1287, 0.3582, 0.5], ["O", "4h", 0.1463, 0.9568, 0.5], ["O", "4h", 0.1459, 0.7644, 0.5]], "relaxed_in": "r²SCAN+U (U = 1.4 eV on Ti)", "starting_structure": "a calculated one from the Materials Project"}, "values": {"magnetic_order": "antiferromagnetic", "kind_of_order_is_decided_in_this_method": true, "net_moment_μB_per_formula_unit": 0.0, "site_moments_μB": {"Ti": [0.69, -0.69]}, "list_of_orders": [{"order": "the ground state's order (spins opposed in all of the Ti–Ti pairs at 3.06 Å, none at 5.31 Å, none at 5.60 Å and all at 5.71 Å)", "energy_meV_per_magnetic_atom": -22}, {"order": "spins opposed in all of the Ti–Ti pairs at 3.06 Å, all at 5.31 Å, all at 5.60 Å and none at 5.71 Å", "energy_meV_per_magnetic_atom": -22}, {"order": "spins opposed in all of the Ti–Ti pairs at 3.06 Å, none at 5.31 Å, all at 5.60 Å and half at 5.71 Å", "energy_meV_per_magnetic_atom": -22}, {"order": "spins opposed in all of the Ti–Ti pairs at 3.06 Å, all at 5.31 Å, none at 5.60 Å and half at 5.71 Å", "energy_meV_per_magnetic_atom": -22}, {"order": "parallel spins", "energy_meV_per_magnetic_atom": 0}]}, "ground_state": {"method": "r²SCAN+U", "program": "dft", "energy_above_hull_meV_per_atom": 0}, "notes_on_the_results": {"notes": ["By their coarse meshes of k-points, the list's energies can be several meV off.", "Spins are opposed in all of the Ti–Ti pairs at 3.06 Å.", "This is the lowest state found from 14 collinear starts. The list's distances and energies, per Ti, are from rougher runs with fewer k-points, on the structure relaxed from parallel spins. With the two compared states relaxed and with the full k-points, this state lies 23 meV per Ti below parallel spins. The list leaves out further states, from −22 up.", "The electrons with a U may settle in several states, and this is the lowest that a search found in this cell."]}}